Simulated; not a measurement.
{"formula": "NbCuGa2", "space_group": "P4/mmm", "property": "surface energy and work function", "of": {"face": "(1 1 1)", "termination": "NbCuGa2, with NbCuGa2 at 2.24 Å beneath it as cut"}, "method": {"name": "r²SCAN on a slab", "program": "dft", "known_error": "In our r²SCAN tests, work functions were 0.2 eV too low on average and up to 0.7 (37 faces of 16 crystals), and five elements' mean surface energies within 21% of measurement; compounds' are untested."}, "notes": ["The surface stress is rough: in our test on one face of a metal, it went from 0.8 to 1.9 N/m with the mesh and the thickness.", "The cut breaks 15.3 Cu–Ga (2.73 Å), 15.3 Nb–Ga (2.73 Å), 7.6 Ga–Ga (2.79 Å) and 7.6 Nb–Cu (2.79 Å) bonds per nm², for the two new faces together.", "The slab is bare and stoichiometric. A learned potential (PET-OMat) chose its cut and starting positions, from which r²SCAN relaxed it. A reconstruction may have been missed, and no other thickness was tried."], "values": {"surface_energy_J_per_m2": 1.63, "work_function_eV": 4.59, "tensile_surface_stress_averaged_over_directions_N_per_m": 2.8, "outer_atoms_move_out_from_slab_middle_A": {"Ga": 0.21, "Nb": -0.15, "Cu": 0.06}}, "structure": {"cell": {"a": 3.943, "c": 3.772}, "sites": [["Nb", "1a", 0, 0, 0], ["Cu", "1c", 0.5, 0.5, 0], ["Ga", "2e", 0, 0.5, 0.5]], "relaxed_in": "r²SCAN", "starting_structure": "a calculated one from the Alexandria database", "slab": {"atoms": 28, "thickness_A": 15.7, "surface_cell": {"a": 5.46, "b": 5.46, "gamma": 61.5}}}, "ground_state": {"method": "r²SCAN", "program": "dft", "energy_above_hull_meV_per_atom": 14, "magnetic_order": "none"}, "run_times": {"this_property": ["The learned potential PET-OMat, first guess at the structure, which DFT may not use (4 atoms): 9 s on 4 vCPUs (AMD EPYC).", "The learned potential PET-OMat, screening and relaxations of candidate slabs, 3 runs (at most 112 atoms): from 19 s (1 face) to 2.0 min (13 faces) on 16 vCPUs, summing to 2.7 min.", "r²SCAN relaxation in a fixed cell, 4 runs (cell with vacuum): from 13 s (16 atoms, 100 k-points, 5 steps) to 31 s (28 atoms, 49 k-points, 5 steps) on 16 vCPUs (AMD EPYC), summing to 92 s.", "r²SCAN single point, 3 runs (cell with vacuum): from 27 s (28 atoms, 100 k-points) to 34 s (32 atoms, 100 k-points) on 16 vCPUs, summing to 89 s.", "r²SCAN single point, 5 runs: from 13 s (4 atoms, 3,528 k-points) to 48 s (16 atoms, 196 k-points, cell with vacuum) on 4 vCPUs (AMD EPYC), summing to 2.2 min.", "Together these used 1.7 vCPU-hours.", "These runs were for 4 cuts of its faces together."]}}